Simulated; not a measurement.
{"formula": "ZnCoCr4O8", "space_group": "F-43m", "property": "surface energy and band edges", "of": {"face": "(2 1 0)", "terminations": ["O, with Cr2O3 at 0.16 Å beneath it as cut", "Co, with O at 0.33 Å and Cr2O2 at 0.45 Å beneath it as cut"]}, "method": {"name": "r²SCAN+U (U = 2.3 eV on Co and 1 eV on Cr) on a slab", "program": "dft"}, "notes": ["The cut breaks 15.4 Cr–O (1.99 to 2.00 Å), 2.6 Co–O (1.97 Å) and 2.6 Zn–O (1.97 Å) bonds per nm², for the two new faces together.", "The slab's two sides differ, so its energy and stress are their means, and any pair of numbers is in the order of the terminations.", "With a U, the d or f electrons at a face may have several states, and no other was sought.", "The slab is bare and stoichiometric. A learned potential (PET-OMat) chose its cut.", "The remaining notes are on the crystal's structure and ground state.", "In our tests on oxides, the gap in r²SCAN with a U missed measured ones by 0.5 eV on average, and was about as often too wide as too narrow.", "r²SCAN+U can choose the wrong magnetic order, or give one to a crystal that really has none."], "caution": "Some of these results are doubtful; see the notes after them.", "structure": {"cell": {"a": 8.339}, "sites": [["Zn", "4a", 0, 0, 0], ["Co", "4c", 0.25, 0.25, 0.25], ["Cr", "16e", 0.625, 0.625, 0.625], ["O", "16e", 0.3867, 0.3867, 0.3867], ["O", "16e", 0.8639, 0.8639, 0.8639]], "relaxed_in": "r²SCAN+U (U = 2.3 eV on Co and 1 eV on Cr)", "starting_structure": "a calculated one from the Materials Project", "slab": {"atoms": 252, "thickness_A": 16.7, "surface_cell": {"a": 10.23, "b": 15.65, "gamma": 77.3}}}, "values": {"mean_surface_energy_J_per_m2": null, "ionisation_energy_eV": null, "electron_affinity_eV": null}, "ground_state": {"method": "r²SCAN+U", "program": "dft", "energy_above_hull_meV_per_atom": 1, "magnetic_order": "antiferromagnetic", "kind_of_order_is_decided_in_this_method": false}, "notes_on_the_results": {"notes": ["Those differ slightly, which adds to the error of any difference between the runs, and can by itself fail a check.", "As cut, the slab has an electric field inside, from a polar cut or from charge that passes between its sides, and it wasn't relaxed. Another termination of this face needn't have one. Such a field tilts a slab's levels, and makes its energy depend on its thickness. So its figures are unreliable, and none is given as a value.", "The remaining notes are on the crystal's structure and ground state.", "The magnetic order is undecided, since the lowest states are too close to rank with confidence.", "The gap depends on the order: in r²SCAN+U and on the same k-points, another state, with a net moment of 3.0 μB per formula unit, has a gap that is 0.35 eV narrower.", "In its magnetic order, a distortion strains the crystal by up to 0.5% and shifts atoms by up to 0.02 Å, which is averaged out in the structure that is given."], "on_the_method": {"known_error": "None applies, since it gives no value."}}, "run_times": {"this_property": ["The learned potential PET-OMat, first guess at the structure, which DFT may not use (28 atoms): 9 s on 4 vCPUs (AMD EPYC).", "The learned potential PET-OMat, screening and relaxations of candidate slabs, 8 runs: from 11 s (at most 96 atoms) to 3.6 min (at most 200 atoms, 3 faces) on 16 vCPUs, summing to 13 min.", "r²SCAN+U single point, 31 runs (spin-polarised): from 12 s (28 atoms, 48 k-points) to 13 min (168 atoms, 9 k-points, cell with vacuum) on 16 vCPUs, summing to 2.0 h.", "r²SCAN+U single point, 10 runs (spin-polarised, cell with vacuum): from 22 min (112 atoms, 60 k-points) to 3.2 h (252 atoms, 24 k-points) on 32 vCPUs, summing to 9.1 h.", "r²SCAN+U relaxation in a fixed cell, 9 runs (spin-polarised): from 49 s (28 atoms, 48 k-points, 5 steps) to 25 min (84 atoms, 6 k-points, cell with vacuum, 22 steps) on 16 vCPUs, summing to 88 min.", "r²SCAN+U relaxation in a fixed cell, 2 runs (168 atoms, 9 k-points, spin-polarised, cell with vacuum, 7 steps): 13 to 22 min each on 32 vCPUs.", "r²SCAN+U single point with band energies, 4 runs (spin-polarised, cell with vacuum): from 8.1 min (140 atoms, 8 k-points, bands at 22 k-points) to 25 min (168 atoms, 9 k-points, bands at 14 k-points) on 16 vCPUs, summing to 63 min.", "r²SCAN+U single point with band energies (28 atoms, 24 k-points, bands at 1 k-point, spin-polarised): 54 s on 4 vCPUs (Intel Xeon).", "HSE06 single point with band energies (28 atoms, 24 k-points, bands at 2 k-points, spin-polarised): 60 s on 16 vCPUs (AMD EPYC).", "HSE06 single point, 4 runs (spin-polarised, cell with vacuum): from 2.6 h (84 atoms, 6 k-points) to 14 h (112 atoms, 4 k-points) on 32 vCPUs, summing to 29 h.", "HSE06 single point, with its SCF unconverged, 3 runs (spin-polarised, cell with vacuum): from 14 min (84 atoms, 6 k-points) to 48 min (112 atoms, 4 k-points) on 32 vCPUs, summing to 1.7 h.", "r²SCAN+U single point, with its SCF unconverged (84 atoms, 16 k-points, spin-polarised, cell with vacuum): 2.5 h on 16 vCPUs (AMD EPYC).", "r²SCAN+U single point, with its SCF unconverged (84 atoms, 100 k-points, spin-polarised, cell with vacuum): 15 h on 32 vCPUs (Intel Xeon).", "r²SCAN+U single point, out of memory (84 atoms, 16 k-points, spin-polarised, cell with vacuum): 10 s on 16 vCPUs (Intel Xeon).", "r²SCAN+U single point, out of memory (84 atoms, 100 k-points, spin-polarised, cell with vacuum): 19 s on 32 vCPUs (Intel Xeon).", "r²SCAN+U single point (84 atoms, 16 k-points, spin-polarised, cell with vacuum): 87 min on 16 vCPUs (Intel Xeon).", "r²SCAN+U single point (84 atoms, 100 k-points, spin-polarised, cell with vacuum): 3.6 h on 32 vCPUs (Intel Xeon).", "r²SCAN+U single point, unfinished (252 atoms, 24 k-points, spin-polarised, cell with vacuum): 2.6 h on 32 vCPUs (AMD EPYC).", "Together these used 2116 vCPU-hours.", "These runs were for 12 cuts of its faces together."]}}